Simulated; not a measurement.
{"step": "AlCl3* → AlCl2* + Cl*", "face": "η₂-CuAl(001)", "about": "Part of a network of reactions for the thermal atomic layer deposition of CuAl on itself. The slab was cut from the crystal at rev-vdW-DF2's lattice (a = 12.064, b = 4.085, c = 6.914 Å), and is 11.3 Å thick, with its lowest 70% of atoms held and Al and Cu outermost. That cell is monoclinic, with β = 124.9°. In rev-vdW-DF2 it had the lowest surface energy of 43 endings of 6 low-index faces that aren't polar, each in its smallest cell, at chemical potentials midway between those of the film's equilibria with its two neighbouring solids. In rev-vdW-DF2's tests of this slab with Cl, CO and an adatom, a finer k-mesh than the energies' moved an energy of adsorption by up to 0.02 eV (1.6%), a wider cell (where the site was the same) by 0.01 eV (1.1%), and more held layers by 0.05 eV (3.6%), where the percentages are of those energies' mean size. The film is taken to be this form of the crystal, though it may grow in another, or be amorphous.", "method": "Plane-wave PAW DFT in our DFT code. rev-vdW-DF2 made the structures and vibrations, from starts that learned potentials proposed, and r²SCAN+rVV10, optB88-vdW and RPBE are single points on those structures. optB88-vdW is close kin to rev-vdW-DF2, so their agreement shows little, and RPBE has no dispersion, so it binds large fragments too weakly. A star marks what is adsorbed. Each fragment is alone in its cell on a clean face, where a film that grows is crowded and rough. Energies are electronic, with no zero-point energy unless they say so. The slab is Al60Cu55, with its lowest 80 atoms held, in a cell of 1.23 nm² by 27.5 Å, with a dipole correction. Its k-mesh is 2×2 shifted for structures and 3×3 shifted for energies, which are extrapolated from a Gaussian smearing of 0.2 eV. Each energy had a search for lower electronic states. rev-vdW-DF2's also tested for a magnet, and the other methods have spin only where it found one. Wavenumbers are with the slab held still, so by the reduced mass the stretch of a bond to one of its atoms is too low, by up to about half where that atom is much the lighter. Reactants and products are each at their lowest found, and apart, from runs that aren't among those timed here. For a metal complex that any cycle doses, a whole silane, H2, O2, O3 and N2O, that is only among the forms in which it lands from the gas. Free molecules and solids were relaxed in rev-vdW-DF2 too, in cells and meshes of their own, and each method has one cutoff for them and the slab. Atoms count as bonded within 1.22 times the sum of their covalent radii plus 0.1 Å, and hollows of different stacking aren't told apart.", "search": "The learned potential PET-MAD began 18 scans and 40 guesses with the bonds half made, and refined the lowest, which it also tried at 24 other places. Another learned potential climbed from 32 copies of the lowest tops. DFT tried 4 of the lowest paths, and a lower one may exist. Moves between sites and conformers are taken to be faster than the step. One calculator jumped between all these structures, which is the likely cause of any warning on its trajectory's energy.", "known_errors": ["Against 15 barriers of small molecules on Ru, Rh, Ir and NiAl, derived from measurements (three are those of functionals that match molecular beams, one of them RPBE), the mean absolute error was 0.41 eV (46% of the mean size) in rev-vdW-DF2, 0.50 (55%) in r²SCAN+rVV10, 0.35 (39%) in optB88-vdW and 0.16 (18%) in RPBE. On average rev-vdW-DF2 put the 7 from the gas 0.56 eV (77%) too low, the 5 splittings on the surface 0.29 eV (31%) too low and the 3 recombinations 0.28 eV (22%) too high. In rev-vdW-DF2, 29 differences between them of over 0.2 eV (0.87 on average) were 58% off, and 86% had the right sign. So rev-vdW-DF2 missed our pass mark (0.2 eV and 25%, with differences under 50% off and 85% right in sign). RPBE met it. Trends between faces are barely tested. No measured case had a halogen, a precursor or a large ligand, or was on Mo or a silicide.", "In all 26 whole reactions that were checked against tabulated enthalpies (of metal halides, carbonyls and RuO₄), all four methods put the way from the gaseous precursor to the film too far uphill, by a mean 1.6 to 1.9 eV a molecule (47% to 57% of the mean size). Their spread doesn't show this error, and how it's shared among the steps is unknown.", "A random 162 steps were searched again on PET-MAD alone, about three times as hard and from another seed. In rev-vdW-DF2 its top was over 0.1 eV lower (about 14% of a typical barrier) in 24, and that much higher in 11. Only 10 of the lower ones were converged saddles that lead to the products, and those were at most 0.5 eV lower.", "As a test of the program alone, VASP made r²SCAN+rVV10 single points on the same structures for 1099 steps of smaller fragments without spin. Its barriers differed from our DFT code's by a mean 0.004 eV (0.6% of their mean size), and by at most 0.03."], "outcome": "The top is a saddle that was converged on DFT's forces, with a negative curvature along its mode. DFT relaxations from its two sides gave the structures before and after it. Those could stop at 0.05 eV/Å, so either may be a shelf and no true minimum.", "top_above_the_reactants_eV": {"rev-vdW-DF2": 0.56, "r²SCAN+rVV10": 0.76, "optB88-vdW": 0.55, "RPBE": 0.75, "range": "0.21 eV, 32% of their mean size (0.21 eV without RPBE)"}, "top_above_the_free_molecule_eV": {"rev-vdW-DF2": -1.65, "r²SCAN+rVV10": -1.62, "optB88-vdW": -1.73, "RPBE": -0.66, "range": "1.07 eV, 76% of their mean size (0.11 eV without RPBE)", "signs": "agree"}, "reaction_energy_eV": {"rev-vdW-DF2": 0.15, "r²SCAN+rVV10": 0.25, "optB88-vdW": 0.13, "RPBE": 0.26, "range": "0.13 eV, 66% of their mean size (0.12 eV without RPBE)", "signs": "agree"}, "rates": {"about": "By transition-state theory, at kT/h over the highest in free energy of the top and the two sides, with no tunnelling, diffusion or count of equivalent paths. Where two fragments meet, a constant is per site, and is to be multiplied by both coverages. The adsorbate's atoms vibrate harmonically on a rigid slab, with imaginary modes and those under 50 cm⁻¹ raised to that, which understates the entropy of what is loosely bound.", "°C": [200, 300, 400], "forward": {"rev-vdW-DF2_zero_point_change_to_the_top_eV": -0.03, "rev-vdW-DF2_prefactor_over_the_top_at_300_°C_per_s": "5.0e+12", "log10_rate_constant_per_s": {"rev-vdW-DF2": [7.0, 8.0, 8.7], "r²SCAN+rVV10": [4.9, 6.3, 7.2], "optB88-vdW": [7.1, 8.1, 8.8], "RPBE": [5.0, 6.4, 7.3], "range": [2.2, 1.8, 1.6], "range_without_RPBE": [2.2, 1.8, 1.6]}}, "backward": {"rev-vdW-DF2_zero_point_change_to_the_top_eV": -0.02, "rev-vdW-DF2_prefactor_over_the_top_at_300_°C_per_s": "3.7e+12", "log10_rate_constant_per_s": {"rev-vdW-DF2": [8.3, 9.0, 9.6], "r²SCAN+rVV10": [7.3, 8.3, 8.9], "optB88-vdW": [8.2, 9.0, 9.6], "RPBE": [7.5, 8.4, 9.1], "range": [1.0, 0.7, 0.7], "range_without_RPBE": [1.0, 0.7, 0.7]}}, "from_the_gas": {"about": "Of an ideal gas that is trapped at every collision, and then either leaves or takes this step, on 15 sites a nm².", "collisions_per_site_and_s_at_10_Pa": [7000.0, 6400.0, 5900.0], "log10_chance_per_collision": {"rev-vdW-DF2": [0.0, 0.0, 0.0], "r²SCAN+rVV10": [0.0, 0.0, 0.0], "optB88-vdW": [0.0, 0.0, 0.0], "RPBE": [0.0, 0.0, 0.0], "range": [0.0, 0.0, 0.0], "range_without_RPBE": [0.0, 0.0, 0.0]}}}, "in_rev-vdW-DF2": {"apart": {"AlCl3*": "Al to 2 Al and 1 Cu; Cl to 1 Al (×2)", "AlCl2*": "Al to 3 Al and 2 Cu; Cl to 1 Al (×2)", "Cl*": "Cl to 1 Al"}, "along_the_path": {"before": {"eV_against_the_top_on_the_structures_mesh": -0.56, "parting_Al1–Cl4_Å": 2.12, "bonded": "Al to 2 Al and 1 Cu; Cl to 1 Al (×2)"}, "top": {"eV_against_the_top_on_the_structures_mesh": 0.0, "parting_Al1–Cl4_Å": 2.87, "bonded": "Al to 2 Al and 1 Cu; Cl to 1 Al (×3)"}, "after": {"eV_against_the_top_on_the_structures_mesh": -0.08, "parting_Al1–Cl4_Å": 3.73, "bonded": "Al to 2 Al and 1 Cu; Cl to 1 Al (×3)"}}, "at_the_top": {"bonds_to_the_slab_Å": {"Al1–Cu(s)": [2.29], "Al1–Al(s)": [2.91, 3.08], "Cl2–Al(s)": [2.48], "Cl3–Al(s)": [2.52], "Cl4–Al(s)": [2.27]}, "own_bonds_Å": {"Al1–Cl2": 2.35, "Al1–Cl3": 2.27}, "bader_charge_e": -0.89, "bader_charges_e": {"Al1": 1.67, "Cl2": -0.87, "Cl3": -0.86, "Cl4": -0.83}, "work_function_eV": {"clean": 4.09, "with_it": 4.41}, "d_band_centre_of_the_bonded_atoms_when_clean_eV": -3.45, "largest_move_of_a_slab_atom_Å": 0.3, "wavenumbers_cm-1": "65i 60 65 73 85 102 127 138 219 248 317 371", "structure_Å": "Al1 0.00 0.00 2.02; Cl2 -2.28 -0.26 2.50; Cl3 0.73 -2.10 2.47; Cl4 2.57 1.18 2.47; Al(s) -2.38 0.29 0.08; Al(s) 1.16 -1.75 0.01; Cu(s) 0.14 0.54 -0.20; Al(s) 2.61 0.76 0.24"}}, "run_times": ["a search for a fragment's poses with the learned potential PET-MAD (119 atoms): 995 s on 16 vCPUs (Intel Xeon).", "a search for a step's saddles with the learned potential PET-MAD (119 atoms): 1,098 s on 16 vCPUs (AMD EPYC).", "rev-vdW-DF2 search for a saddle and its ends in our DFT code, with the learned potential PET-MAD choosing the steps, 2 runs (119 atoms): 935 to 2,191 s each on 16 vCPUs (AMD EPYC, Intel Xeon).", "rev-vdW-DF2 relaxation of a slab in our DFT code (115 atoms): 109 s on 16 vCPUs (Intel Xeon).", "rev-vdW-DF2 single point on a slab in our DFT code, with a search for lower electronic states, 3 runs (115 to 119 atoms): 61 to 696 s each on 16 vCPUs (AMD EPYC, Intel Xeon).", "r²SCAN+rVV10 single point on a slab in our DFT code, with a search for lower electronic states, 2 runs (115 to 119 atoms): 171 to 314 s each on 16 vCPUs (AMD EPYC).", "optB88-vdW single point on a slab in our DFT code, with a search for lower electronic states, 2 runs (115 to 119 atoms): 54 to 266 s each on 16 vCPUs (AMD EPYC, Intel Xeon).", "RPBE single point on a slab in our DFT code, with a search for lower electronic states, 2 runs (115 to 119 atoms): 43 to 45 s each on 16 vCPUs (AMD EPYC).", "searches for saddles and their ends with a learned potential, and not DFT (119 atoms): 9 s on one shared H100.", "rev-vdW-DF2 force constants of an adsorbate by finite differences in our DFT code (119 atoms): 800 s on 16 vCPUs (AMD EPYC)."]}